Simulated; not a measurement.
{"formula": "In2O3", "space_group": "R-3c", "property": "quasiparticle band gap", "method": {"name": "G₀W₀ from r²SCAN, without phonons or spin–orbit coupling, but for the values that name the coupling", "program": "dft", "known_error": "In our tests on 25 oxides such as SnO₂, CaO and LaAlO₃, G₀W₀ from r²SCAN missed 12 measured band gaps by 0.4 eV on average, either way, and lay 0.3 above 13 edges of absorption."}, "notes": ["For the gap with spin–orbit coupling, each band edge is moved as the coupling moves it in r²SCAN.", "Excitons absorb light below this gap: by some tens of meV in a covalent semiconductor, by up to several tenths of an eV in an oxide, and by 1 to 4 eV where molecular ions or separate groups, such as NO₂⁻ or VO₄³⁻, hold them.", "The DFT code gives the quasiparticle levels, and our own scripts extrapolate them in plane waves and k-points and interpolate them onto a denser mesh of k-points.", "Coordinates of k are in the reciprocal axes of the conventional cell.", "The remaining notes are on the crystal's structure and ground state.", "The measured crystal that matches it was made under high pressure, and may be only metastable at normal pressure.", "A real form can lie above another if it is made at high pressure or temperature. DFT can also misrank two forms, as r²SCAN puts rutile above anatase, and hcp Co above bcc."], "caution": "Some of these results are doubtful; see the notes after them.", "structure": {"cell": {"a": 5.508, "c": 14.561}, "sites": [["In", "12c", 0, 0, 0.143], ["O", "18e", 0.2966, 0, 0.25]], "relaxed_in": "r²SCAN", "starting_structure": "a measured one from the Crystallography Open Database"}, "values": {"band_gap_eV": 2.99, "gap_type": "indirect, but nearly direct", "valence_top_at": "near k = (0.17, 0.17, 0)", "conduction_bottom_at": "Γ", "least_direct_gap_eV": 3.04, "least_direct_gap_at": "Γ", "numerical_error_eV": 0.08, "quasiparticle_weight_at_valence_top": 0.76, "quasiparticle_weight_at_conduction_bottom": 0.83, "gap_between_the_same_states_in_r²SCAN_eV": 1.8, "gap_between_the_same_states_with_bare_exchange_eV": 10.4, "band_gap_with_spin_orbit_eV": 2.99, "valence_top_with_spin_orbit_at": "near k = (0.22, 0.17, 0.11)", "least_direct_gap_with_spin_orbit_eV": 3.03}, "measured": ["The measured band gap is 3.02 ± 0.15 eV, at an unstated temperature, on single-crystalline material, taken here to be of the form with space group R-3c (King et al., Physical Review B, 2009).", "A measured gap includes the effects of vibrations and of spin–orbit coupling, which usually narrow it, and an optical one is lower again by the exciton's binding. Where the gap is indirect, a value that isn't said to be direct or indirect may be the lowest direct gap.", "Measured: band gap 3.0 eV (corundum type, approximate).", "Measured on In2O3 (cubic, Ia-3): band gap 2.8 eV.", "Measured on In2O3 (bixbyite, Ia-3): band gap 2.9 eV.", "Measured on In2O3 (Ia-3): band gap 2.6 eV.", "Measured: optical gap 3.7 eV (corundum (α))."], "ground_state": {"method": "r²SCAN", "program": "dft", "energy_above_hull_meV_per_atom": 21, "band_gap_eV": 1.8, "magnetic_order": "none"}, "notes_on_the_results": {"notes": ["Other k-points, in another valley or along a flat band, lie so near an edge in energy that whether the gap is direct is too close to tell. Taken at face value, the valence band is 0.01 eV lower at a point near k = (0.33, 0, 0.33) than at a point near k = (0.17, 0.17, 0).", "On 64 k-points, with the screening and the empty bands cut off at 100 eV, G₀W₀'s gap is an unconverged 2.53 eV. Extrapolating the mesh, from 16 and 64 points, changes that by +0.03 eV. Extrapolating the basis, by runs with harder PAW files and cutoffs of up to 260 eV on a coarser mesh, and by a remainder that is fitted to higher cutoffs in small cells, changes it by +0.43 eV. An edge lies between the mesh's points, where the correction is interpolated. The numerical error is about ±0.08 eV, mostly from the basis.", "Spin–orbit coupling changes r²SCAN's gap by under 0.02 eV.", "The remaining notes are on the crystal's structure and ground state.", "The crystal lies 21 meV per atom above another structure of this formula, a measured one (COD 2310009) in space group Ia-3."]}, "run_times": {"this_property": ["G₀W₀@r²SCAN quasiparticle energies with their ground state, 6 runs (10 atoms): from 7 s (4 k-points, 334 bands, 100 eV screening cutoff) to 32 s (4×4×4 k-mesh, 334 bands, 100 eV screening cutoff) on 4 vCPUs (AMD EPYC), summing to 1.8 min.", "r²SCAN single point with band energies, 2 runs (10 atoms, 4×4×4 k-mesh): 5 s (bands at 2 k-points) and 6 s (bands at 7 k-points) on 4 vCPUs (AMD EPYC).", "r²SCAN+SOC single point with band energies (10 atoms, 4×4×4 k-mesh, with a search for the band edges over many further k-points): 9 s on 16 vCPUs (AMD EPYC).", "Together these used 10 vCPU-minutes."]}}